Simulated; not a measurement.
{"formula": "YTiO3", "space_group": "Pnma", "property": "relaxed structure and ground state", "method": {"name": "vdW-DF2", "program": "VASP 6.6.1", "in_general": "The crystal is relaxed with density functional theory in VASP, a plane-wave PAW code, using vdW-DF2, a nonlocal van der Waals functional, with spin. DFT starts from a learned potential's guess (PET-MAD or PET-OMat) where that lies near the starting structure, and from the starting structure too where the guess goes far. A few collinear magnetic orders are tried wherever a moment survives, and the relaxation keeps the starting symmetry unless such an order lowers it. All this is at 0 K, for perfectly ordered crystals, without zero-point energy, spin–orbit coupling or a Hubbard U. VASP gives the energies, forces and stresses, and our own optimiser moves the atoms and the cell, with the stress corrected for the finite cutoff.", "caveats": ["The ground state's runs didn't search the filling of the open d or f shell, so a state of lower energy, perhaps with a gap, may have been missed."]}, "caution": "Some of these results are doubtful; see the notes after them.", "values": {"volume_Å3_per_atom": 12.26, "density_g_per_cm3": 5.0, "formation_energy_eV_per_atom": -3.557, "band_gap_eV": 0.0, "magnetic_order": "ferromagnetic", "net_spin_moment_μB_per_formula_unit": 1.0, "largest_atomic_spin_moment_μB": 0.67}, "structure": {"cell": {"a": 5.795, "b": 7.801, "c": 5.424}, "sites": [["Y", "4c", 0.0704, 0.25, 0.4792], ["Ti", "4a", 0, 0, 0], ["O", "4c", 0.4531, 0.25, 0.6227], ["O", "8d", 0.1949, 0.5586, 0.6902]], "relaxed_in": "vdW-DF2", "starting_structure": "a measured one from the Crystallography Open Database", "before_relaxation": {"space_group": "Pnma", "cell": {"a": 5.689, "b": 7.609, "c": 5.335}, "sites": [["Y", "4c", 0.0734, 0.25, 0.4789], ["Ti", "4a", 0, 0, 0], ["O", "4c", 0.4575, 0.25, 0.6209], ["O", "8d", 0.1906, 0.5582, 0.6903]]}}, "measured": ["Measured at 293 K: a = 5.689 Å, b = 7.609 Å and c = 5.335 Å (Hester et al., Acta Crystallographica B, 1997; COD 2101923). The relaxed volume is 6.2% larger. In the measured cell, the relaxed fractional coordinates put every atom within 0.03 Å of its measured place."], "notes_on_the_results": {"notes": ["Relaxed YTiO₃: space group Pnma, 20 atoms in the primitive cell, 12.26 Å³ per atom, 5.00 g/cm³", "Neighbours: Y has 8 O at 2.26 to 2.76 Å [1 more O at 3.34 Å]. Ti has 6 O (4 at 2.08 and 2 at 2.10 Å) [TiO₆ octahedron, angles 86 to 94°]. O1 has 2 Ti at 2.08 Å and 2 Y at 2.26 and 2.35 Å. O2 has 2 Ti at 2.08 and 2.10 Å (144° apart) and 3 Y (1 at 2.33, 1 at 2.56 and 1 at 2.76 Å). The shortest Y–Ti distance is 3.16 Å, Y–Y 3.82 Å and Ti–Ti 3.90 Å.", "Formation energy: −3.557 eV per atom, from hcp Y (space group P6_3/mmc), hcp Ti (space group P6_3/mmc) and O₂ molecules.", "Magnetism: undecided, since the lowest states are too close to rank with confidence. One has opposed spins and no net moment, and the results here are for another, which is ferromagnetic, with a net moment of 1.00 μB per formula unit (μ₀M = 0.190 T). The pairs that O bridges at over 140° are Ti–O–Ti at 3.97 Å (144°). The moments within atomic spheres, whose radii are about 0.4 of each atom's shortest bond and so grow with it, are Ti 0.67 μB.", "This is the lowest state found from 19 collinear starts. On the structure relaxed from parallel spins, rougher runs with fewer k-points give the states these energies in meV per Ti, by the share of Ti–Ti pairs that are opposed: parallel, 0; half at 3.90 Å, none at 3.97 Å and none at 5.42 Å, +3.7; all at 3.90 Å, none at 3.97 Å and none at 5.42 Å, +11.6; none at 3.90 Å, 1/4 at 3.97 Å and half at 5.42 Å, +13.0; half at 3.90 Å, all at 3.97 Å and none at 5.42 Å (0.5 μB on Ti), +51. With the full k-points, and relaxed only where that promised a gain, the best other state of short period lies 10.6 meV per Ti higher. An order that turns over less often, as with two layers up and two down, or unevenly, as with one spin in four, lies closer to parallel spins, at +4.1 meV per Ti with the full k-points, but isn't counted as the best other state. The list leaves out further states, from +23 up.", "Band gap (vdW-DF2): none, as the valence and conduction bands overlap, by at least 0.24 eV. The density of states at the Fermi level, averaged over about 0.1 eV, is 0.26 per eV per atom. Its spin polarisation is 100%, in favour of the majority spin. It is a half-metal: the minority spin has a gap of 3.80 eV, with the Fermi level 3.53 eV above the gap's lower edge."]}, "run_times": {"this_calculation": ["VASP, vdW-DF2 single point, 27 runs: from 1.7 min (20 atoms, 72 k-points, light settings) to 7.0 h (40 atoms, 96 k-points, spin-polarised) on 32 vCPUs, summing to 21 h.", "The learned potential PET-OMat, finite-difference Hessian to precondition DFT's relaxation, 3 runs: from 7 s (20 atoms) to 12 s (40 atoms) on 4 vCPUs, summing to 29 s.", "VASP, vdW-DF2 relaxation, 2 runs (20 atoms, spin-polarised): 43 min (90 k-points, 10 steps) and 58 min (192 k-points, 5 steps) on 32 vCPUs (Intel Xeon).", "VASP, vdW-DF2 relaxation, unfinished (40 atoms, 24 k-points, spin-polarised): 10 h on 32 vCPUs (AMD EPYC).", "VASP, vdW-DF2 single point with band energies (20 atoms, 192 k-points, bands at 454 k-points, spin-polarised): 2.1 h on 32 vCPUs (AMD EPYC).", "Together these used 1113 vCPU-hours."]}}